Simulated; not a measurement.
{"formula": "FrLiTe", "space_group": "P4/nmm", "property": "spin–orbit splittings at the band edges", "method": {"name": "r²SCAN with spin–orbit coupling", "program": "dft", "known_error": "In our tests on 11 semiconductors with no atom heavier than tellurium, r²SCAN's split-off energies were typically 5% under the measured ones (in Carrier and Wei, arXiv:cond-mat/0403409), while its gaps are usually too narrow, and its spin splittings have had only one test against measurement (Sakano et al., arXiv:1205.3005)."}, "notes": ["The bands, and so the gap, were made self-consistent with spin–orbit coupling, with no atom moved.", "The crystal has an inversion, which with time reversal keeps every level twofold, so no band's spins are split.", "The remaining notes are on the crystal's structure and ground state.", "Nearly all the compounds of Fr from which the hull is built are copies of like elements' compounds, so a missing competing phase is likelier than usual.", "The gap in r²SCAN+rVV10 is typically 20 to 30% too narrow, by our tests.", "With spin–orbit coupling a gap in r²SCAN+rVV10 is usually too narrow, so it needn't be nearer the real one than the gap without."], "structure": {"origin_choice": 2, "cell": {"a": 5.036, "c": 8.423}, "sites": [["Fr", "2c", 0.25, 0.25, 0.3466], ["Li", "2a", 0.75, 0.25, 0], ["Te", "2c", 0.25, 0.25, 0.8303]], "relaxed_in": "r²SCAN+rVV10", "starting_structure": "a guess, made by putting other elements into another crystal's structure, with its cell estimated from like compounds, by learned potentials and a fit to DFT's volumes"}, "values": {"r²SCAN_gap_without_the_coupling_eV": 2.48, "r²SCAN_gap_with_the_coupling_eV": 2.2, "valence_top_at": "Z", "conduction_bottom_at": "Γ", "valence_spin_splitting_meV": 0, "valence_spin_splitting_coefficient_α_eV_Å": 0, "conduction_spin_splitting_meV": 0, "conduction_spin_splitting_coefficient_α_eV_Å": 0}, "ground_state": {"method": "r²SCAN+rVV10", "program": "dft", "energy_above_hull_meV_per_atom": 0, "magnetic_order": "none"}, "notes_on_the_results": {"notes": ["Without the coupling, neither edge is a threefold level that lies clear of the other bands, so no split-off energy is given."]}, "run_times": {"this_property": ["r²SCAN single point, 2 runs (6 atoms): 12 s (75 k-points) and 14 s (192 k-points) on 4 vCPUs (Intel Xeon).", "r²SCAN single point with band energies, 2 runs (6 atoms, 75 k-points): 8 s (bands at 6 k-points) and 14 s (bands at 40 k-points) on 4 vCPUs (Intel Xeon).", "r²SCAN+SOC single point with band energies (6 atoms, 75 k-points, with a search for the band edges over many further k-points): 69 s on 16 vCPUs (Intel Xeon).", "Together these used 22 vCPU-minutes."]}}